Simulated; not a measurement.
{"formula": "MgPdAg", "space_group": "Cm", "property": "orbital make-up of the electronic states", "method": {"name": "r²SCAN, with Löwdin's projections of the states", "program": "our DFT code", "known_error": "In our tests on 61 crystals, our DFT code and VASP agreed within 0.05 eV on a centre and 1 point on a share nine times in ten, but another choice of orbitals often changes a share by 10 to 60% of itself, and typically moves a centre by 0.1 eV, or by 0.3 for an early metal's d and 0.7 for a metal's p."}, "notes": ["Our DFT code projects the states on free atoms' orbitals, made orthogonal by Löwdin's method, and our own script averages over energy, so counts and shares are approximate.", "A shell's centre is the mean energy of the middle 80% of its filled states, over all its element's atoms, and its marks are the means around their 10% and 90% points. Its count includes its share of the bonds, so a formally empty shell has one too.", "Energies are from the Fermi level, and states are counted down to −12 eV. A shell may have gaps between its marks, so its centre is a mean and needn't be a level. Weight in a distant band can pull a mark far out, and the centre too.", "Densities of states are of both spins, and are converged to about 5%, except beside narrow peaks and in dips. Those at the Fermi level are averaged over about 0.1 eV, so beside a steep edge they take in its tail."], "caution": "Some of these results are doubtful; see the notes after them.", "structure": {"cell": {"a": 8.65, "b": 4.118, "c": 5.643, "beta": 103.48}, "sites": [["Mg", "2a", 0, 0, 0], ["Mg", "2a", 0.3163, 0, 0.6504], ["Pd", "2a", 0.329, 0, 0.1426], ["Pd", "2a", 0.6564, 0, 0.8189], ["Ag", "2a", 0.6596, 0, 0.3176], ["Ag", "2a", 0.9878, 0, 0.492]], "relaxed_in": "r²SCAN", "starting_structure": "a calculated one from the Open Quantum Materials Database"}, "values": {"filled_shells": {"Pd 4d": {"electrons_per_atom": 9.6, "centre_eV": -2.85, "lower_mark_eV": -4.6, "upper_mark_eV": -1.8}, "Ag 4d": {"electrons_per_atom": 9.9, "centre_eV": -5.2, "lower_mark_eV": -6.1, "upper_mark_eV": -3.5}}, "states_at_the_fermi_level_per_eV_per_atom": 0.23, "mean_states_per_eV_per_atom_in_ranges_from_the_fermi_level": {"−1.5 to 0 eV": 0.3, "−0.3 to 0 eV": 0.23, "0 to 0.3 eV": 0.27, "0 to 1.5 eV": 0.3}, "shares_at_the_fermi_level_percent": {"Pd 4d": 16, "Ag 4d": 4, "the rest": 80}, "states_at_the_fermi_level_per_eV_per_atom_of_its_element": {"Pd 4d": 0.11, "Ag 4d": 0.029}}, "ground_state": {"method": "r²SCAN", "program": "our DFT code", "energy_above_hull_meV_per_atom": 60, "magnetic_order": "none"}, "notes_on_the_results": {"notes": ["Within 1.5 eV of the Fermi level the density of states, per eV and atom and averaged over about 0.1 eV, is highest (0.52) at the lower end of that range. Within 1.5 eV of the Fermi level it is lowest (0.23) at −0.10 eV.", "The rest of the states lies in shells that aren't named, such as most elements' outer s, or in no orbital, as between the atoms. At the Fermi level it is so large that the named shells are a poor description. Most metals' empty p shells aren't projected on, so their neighbours' counts and shares take in part of that weight."]}, "run_times": {"this_property": ["Our DFT code, r²SCAN single point with density of states (6 atoms, 700 k-points, 3,888-point k-mesh for the density of states): 45 s on 16 vCPUs (AMD EPYC)."]}}